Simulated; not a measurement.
{"material": "amorphous Al₀.₇Si₀.₃O₁.₆₅ on monolayer WS₂", "family": "amorphous insulators on monolayer channels", "design": {"channel": "WS2", "host": "Al", "guest": "Si", "share": 0.3, "nitrogen": 0}, "what": "one periodic stack of amorphous Al₀.₇Si₀.₃O₁.₆₅ and monolayer WS₂, with two interfaces", "formula": "Al36W12H8O88S24Si15", "method": "A stack is periodic, with one perfect trigonal prismatic sheet of 12 formula units between the two faces of a film of the insulator. The film was melted and quenched alone by the learned potential PET-MAD, with every mass set to 25 u, and four hydrogens on each face, which extra anions balance (two H₂O in an oxide). Restraints kept it within 21 Å, the anions apart, and each hydrogen on an anion near its face. That potential, with D3's dispersion, laid the sheet on the film and set the stack's height. Then r²SCAN+rVV10 relaxed its atoms for up to about eight steps at Γ, and r²SCAN at one other k-point lined up the sheet and the film's middle by the potentials at their atoms. The insulator's edges are medians over 6 cells of the glass alone, which PET-MAD quenched and r²SCAN relaxed. They are from PBE0 with 1/ε∞ of exact exchange, in one snapshot of PET-MAD's zero-point and 300 K vibrations. The sheet is cut from the 2H crystal, as r²SCAN+rVV10 relaxes that. Its edges are the free sheet's in HSE06, each moved as spin–orbit coupling moves r²SCAN's. The code is our DFT code, but for the crystal, the spin–orbit shifts and the glass's ε∞, which are VASP's.", "check_against_measurements": {"summary": "This method failed its check, against 20 barriers for holes by photoemission on MoS₂ and WS₂ of one or more layers. A change of insulator was 1.31 eV off (root mean square), where 0.5 was allowed and predicting no change gives 1.28. The values were 1.0 eV off, and the worst, one each of TiO₂ and ZnO, 2.5 eV. Three changes of channel on silica were 0.95 eV off, against 0.57. Six conduction edges by internal photoemission were from 0.4 eV too low to 1.4 eV too high. These figures are from before hydrogen was tethered to the anions in the melt. The channel's gap, which the barrier for electrons subtracts, is unchecked, as are the density, the permittivity and the bonds.", "properties": {}}, "caveats": ["The barriers rest on the dipoles of the film's faces, which the potential and the assumed amount of hydrogen set, and the standard errors leave that out. The potential feels no long-range field, and nothing keeps a film unpolarised. So a stack's barriers are for the film's middle, between faces whose own can differ by 2 eV. An insulator that is grown on a sheet may meet it quite differently, and its screening of the sheet's gap isn't included.", "A stack has a gap if r²SCAN gives it over 0.3 eV at its one k-point. The others are averaged in, and the mean is unsound if they are the majority.", "By our own rule, a cell is partly crystallised if its cations' strongest Bragg peak is over half a perfect crystal's. Glassy ones have 0.15 to 0.4 of it, and some lie between.", "The hybrid's gaps of these glasses can miss those of real films by about 2 eV either way. Silica's is 9.9 eV against a measured 8.9 (Afanas'ev and Stesmans, 2000).", "The quick quench leaves defects in some films, such as molecules of water, or silicon with under four anions."], "against_photoemission": "This very pair wasn't compared. In the check's Al₂O₃ on monolayer WS₂, the barrier for holes is 0.32 eV above one group's measured value. This design may miss by another amount.", "this_stack": {"electron_barrier_ev": 2.534, "hole_barrier_ev": 3.237, "r2scan_gap_at_one_k_point_ev": 2.434}, "mean_of_all_stacks": {"electron_barrier_ev": 1.896, "hole_barrier_ev": 3.88, "percent_with_a_gap": 100.0}, "partly_crystallised": false, "strongest_bragg_peak_of_the_cations": 0.197, "closest_pair_across_without_hydrogen": {"atoms": "S–O", "angstrom": 2.83}, "hydrogens_on_no_anion": 0, "oxygens_with_two_or_more_hydrogens": 0, "silicons_with_under_four_anions": 0, "quench_ps": 14.4, "structure_from_learned_potential": {"lattice_angstrom": [[10.97, 0.0, 0.0], [-5.485, 9.5, 0.0], [0.0, 0.0, 25.231]], "sites_fractional": [["W", 0.1579, 0.6549, 0.0501], ["S", 0.8233, 0.3219, 0.9872], ["S", 0.8235, 0.3207, 0.1108], ["W", 0.3249, 0.9884, 0.0491], ["S", 0.9929, 0.6552, 0.9886], ["S", 0.9897, 0.6548, 0.1119], ["W", 0.1567, 0.1547, 0.0482], ["S", 0.824, 0.8197, 0.9868], ["S", 0.8236, 0.8217, 0.1107], ["W", 0.3237, 0.488, 0.049], ["S", 0.9904, 0.1546, 0.9864], ["S", 0.9901, 0.154, 0.1104], ["W", 0.4907, 0.8212, 0.049], ["S", 0.1575, 0.489, 0.9872], ["S", 0.1573, 0.4868, 0.1113], ["W", 0.4902, 0.3207, 0.0491], ["S", 0.1573, 0.9871, 0.987], ["S", 0.1564, 0.9877, 0.1097], ["W", 0.6574, 0.6543, 0.0492], ["S", 0.3242, 0.3216, 0.9868], ["S", 0.3224, 0.3209, 0.1103], ["W", 0.8237, 0.9875, 0.0483], ["S", 0.4909, 0.6543, 0.9871], ["S", 0.4908, 0.6547, 0.1109], ["W", 0.657, 0.1541, 0.0488], ["S", 0.3232, 0.8212, 0.9877], ["S", 0.3258, 0.8226, 0.1115], ["W", 0.8243, 0.4882, 0.0494], ["S", 0.4908, 0.1548, 0.987], ["S", 0.4912, 0.1552, 0.1109], ["W", 0.9899, 0.8202, 0.0491], ["S", 0.6574, 0.4878, 0.9876], ["S", 0.6568, 0.4876, 0.1109], ["W", 0.9904, 0.321, 0.0488], ["S", 0.6562, 0.9873, 0.9866], ["S", 0.6578, 0.9878, 0.1105], ["O", 0.8155, 0.8135, 0.4493], ["O", 0.081, 0.3441, 0.4497], ["Al", 0.8271, 0.2016, 0.7948], ["Al", 0.9031, 0.0878, 0.672], ["O", 0.516, 0.9988, 0.6724], ["Al", 0.469, 0.9992, 0.3478], ["O", 0.821, 0.9498, 0.626], ["O", 0.6265, 0.3803, 0.6367], ["O", 0.255, 0.6507, 0.6196], ["O", 0.1407, 0.6758, 0.7355], ["Si", 0.9274, 0.3404, 0.4535], ["Al", 0.5358, 0.6636, 0.745], ["Al", 0.0747, 0.9478, 0.7124], ["O", 0.5877, 0.9395, 0.581], ["Al", 0.4864, 0.3008, 0.3194], ["Si", 0.3215, 0.2415, 0.7372], ["O", 0.3612, 0.5961, 0.7828], ["O", 0.9409, 0.556, 0.7922], ["O", 0.4041, 0.3626, 0.6935], ["O", 0.546, 0.4797, 0.5666], ["O", 0.6935, 0.646, 0.2166], ["Si", 0.5537, 0.5793, 0.2532], ["O", 0.4043, 0.8163, 0.3366], ["O", 0.6594, 0.3326, 0.2994], ["O", 0.48, 0.3102, 0.3906], ["Al", 0.1912, 0.2666, 0.4771], ["O", 0.3751, 0.1965, 0.4976], ["Al", 0.6204, 0.1295, 0.4498], ["O", 0.3615, 0.5844, 0.3613], ["O", 0.5031, 0.1234, 0.5758], ["O", 0.3119, 0.2506, 0.3], ["O", 0.3249, 0.2097, 0.6002], ["Al", 0.3639, 0.875, 0.8328], ["Al", 0.2362, 0.645, 0.3517], ["Al", 0.7221, 0.5277, 0.5855], ["O", 0.7872, 0.0922, 0.7214], ["O", 0.8586, 0.4721, 0.6016], ["O", 0.1149, 0.5064, 0.313], ["Al", 0.7001, 0.205, 0.2805], ["O", 0.6532, 0.0768, 0.3353], ["O", 0.4402, 0.0436, 0.8555], ["O", 0.7326, 0.2008, 0.6264], ["O", 0.2149, 0.6497, 0.4248], ["Al", 0.5873, 0.9904, 0.734], ["O", 0.9369, 0.8488, 0.5516], ["Si", 0.8659, 0.8386, 0.6128], ["O", 0.1026, 0.7211, 0.3592], ["O", 0.118, 0.3164, 0.2465], ["O", 0.3544, 0.7932, 0.5269], ["O", 0.4348, 0.6696, 0.6906], ["O", 0.1815, 0.7726, 0.834], ["O", 0.7622, 0.677, 0.6235], ["O", 0.8431, 0.066, 0.8228], ["O", 0.0493, 0.2448, 0.3483], ["Si", 0.5283, 0.859, 0.525], ["Al", 0.8269, 0.4683, 0.846], ["O", 0.4128, 0.8655, 0.7654], ["Al", 0.2178, 0.522, 0.4676], ["O", 0.6314, 0.7983, 0.3755], ["Al", 0.5342, 0.1896, 0.8165], ["Al", 0.8369, 0.1416, 0.3575], ["O", 0.9885, 0.3424, 0.7711], ["O", 0.4647, 0.4979, 0.8654], ["Al", 0.172, 0.4009, 0.7742], ["Al", 0.753, 0.5222, 0.3177], ["Si", 0.6283, 0.4163, 0.4273], ["Al", 0.3694, 0.5777, 0.8527], ["O", 0.0573, 0.2178, 0.6468], ["O", 0.5949, 0.9782, 0.4794], ["Si", 0.7612, 0.3542, 0.6452], ["O", 0.5342, 0.7064, 0.2784], ["O", 0.4112, 0.0925, 0.3082], ["Al", 0.0027, 0.4838, 0.732], ["O", 0.8941, 0.6302, 0.2784], ["Al", 0.8863, 0.742, 0.4909], ["Al", 0.3674, 0.1599, 0.4304], ["O", 0.2419, 0.9694, 0.5527], ["Si", 0.792, 0.835, 0.3887], ["O", 0.854, 0.7681, 0.3481], ["O", 0.1353, 0.5434, 0.5246], ["O", 0.9586, 0.4857, 0.4242], ["Al", 0.5377, 0.4427, 0.8161], ["O", 0.4384, 0.2632, 0.7843], ["O", 0.8834, 0.0102, 0.3769], ["Si", 0.2241, 0.6845, 0.5625], ["O", 0.4136, 0.7562, 0.8715], ["O", 0.7512, 0.5012, 0.3857], ["Si", 0.0636, 0.6552, 0.4192], ["O", 0.8453, 0.405, 0.6991], ["O", 0.823, 0.5777, 0.523], ["Si", 0.0722, 0.7211, 0.7862], ["O", 0.2349, 0.1357, 0.2176], ["O", 0.4489, 0.0547, 0.4125], ["O", 0.1525, 0.8702, 0.2626], ["Al", 0.0087, 0.7854, 0.3145], ["O", 0.6391, 0.8461, 0.7549], ["Al", 0.314, 0.6948, 0.7347], ["O", 0.1759, 0.4887, 0.7098], ["O", 0.0331, 0.7468, 0.4593], ["Al", 0.8158, 0.9703, 0.7665], ["Al", 0.5051, 0.5482, 0.5098], ["O", 0.8694, 0.6047, 0.8888], ["Al", 0.0781, 0.1059, 0.3675], ["O", 0.5455, 0.7229, 0.5173], ["Al", 0.2448, 0.0579, 0.2814], ["O", 0.4167, 0.4654, 0.2214], ["O", 0.2154, 0.2744, 0.7698], ["O", 0.5772, 0.4984, 0.3043], ["O", 0.8788, 0.3439, 0.512], ["O", 0.1061, 0.9895, 0.3297], ["Al", 0.0902, 0.8589, 0.5811], ["O", 0.3132, 0.4289, 0.61], ["O", 0.8773, 0.2601, 0.2982], ["O", 0.8073, 0.2027, 0.4201], ["O", 0.6087, 0.5702, 0.7681], ["O", 0.6515, 0.1301, 0.2196], ["Al", 0.9447, 0.514, 0.5405], ["O", 0.6405, 0.2949, 0.4594], ["Si", 0.579, 0.0597, 0.615], ["Al", 0.2927, 0.5367, 0.6537], ["O", 0.1161, 0.1943, 0.5352], ["Al", 0.271, 0.3098, 0.2405], ["O", 0.327, 0.4531, 0.4838], ["O", 0.2462, 0.0832, 0.7149], ["O", 0.0833, 0.7005, 0.5683], ["O", 0.6429, 0.3702, 0.8405], ["O", 0.643, 0.1458, 0.7792], ["O", 0.0264, 0.8825, 0.643], ["Si", 0.0533, 0.3459, 0.2982], ["O", 0.0269, 0.8256, 0.7627], ["Al", 0.1765, 0.2515, 0.5978], ["O", 0.8513, 0.3178, 0.8562], ["Si", 0.494, 0.7231, 0.3386], ["O", 0.5963, 0.5198, 0.4602], ["O", 0.9466, 0.9936, 0.722], ["O", 0.1845, 0.4562, 0.8466], ["Si", 0.365, 0.1271, 0.5557], ["Al", 0.4546, 0.3792, 0.6267], ["O", 0.1981, 0.1603, 0.4222], ["H", 0.1953, 0.0842, 0.1849], ["H", 0.1572, 0.8168, 0.2334], ["H", 0.7788, 0.6533, 0.2331], ["H", 0.5947, 0.149, 0.1959], ["H", 0.7944, 0.6036, 0.9086], ["H", 0.486, 0.8048, 0.8977], ["H", 0.8117, 0.2651, 0.8884], ["H", 0.1073, 0.4012, 0.8701]]}, "structure_after_r2scan": {"lattice_angstrom": [[10.97, 0.0, 0.0], [-5.485, 9.5, 0.0], [0.0, 0.0, 25.231]], "sites_fractional": [["W", 0.1539, 0.6448, 0.0488], ["S", 0.8198, 0.3113, 0.9861], ["S", 0.8203, 0.311, 0.11], ["W", 0.3206, 0.9783, 0.0477], ["S", 0.9892, 0.644, 0.9864], ["S", 0.9863, 0.6449, 0.1107], ["W", 0.1529, 0.1447, 0.0468], ["S", 0.8201, 0.8104, 0.9848], ["S", 0.8203, 0.8117, 0.1093], ["W", 0.3202, 0.4781, 0.0476], ["S", 0.9867, 0.1452, 0.9847], ["S", 0.9863, 0.1435, 0.1095], ["W", 0.487, 0.8115, 0.0478], ["S", 0.1535, 0.479, 0.9858], ["S", 0.1537, 0.477, 0.1104], ["W", 0.4867, 0.3114, 0.0476], ["S", 0.1536, 0.9772, 0.985], ["S", 0.1522, 0.977, 0.1086], ["W", 0.6536, 0.6444, 0.0476], ["S", 0.3204, 0.3117, 0.9849], ["S", 0.3189, 0.3109, 0.1091], ["W", 0.8201, 0.9776, 0.0469], ["S", 0.4868, 0.6448, 0.9856], ["S", 0.4874, 0.6449, 0.1098], ["W", 0.653, 0.1441, 0.0478], ["S", 0.319, 0.8111, 0.9861], ["S", 0.3214, 0.8125, 0.1105], ["W", 0.8205, 0.4784, 0.0481], ["S", 0.4868, 0.1448, 0.9854], ["S", 0.4867, 0.145, 0.1099], ["W", 0.9861, 0.81, 0.0473], ["S", 0.6535, 0.4773, 0.9856], ["S", 0.653, 0.4777, 0.11], ["W", 0.9871, 0.311, 0.0478], ["S", 0.6527, 0.9778, 0.985], ["S", 0.6544, 0.9775, 0.1096], ["O", 0.816, 0.8148, 0.4506], ["O", 0.0816, 0.3471, 0.4503], ["Al", 0.8301, 0.2089, 0.7959], ["Al", 0.9049, 0.09, 0.6727], ["O", 0.5174, 0.0018, 0.6729], ["Al", 0.4693, 0.9995, 0.3482], ["O", 0.8212, 0.951, 0.6273], ["O", 0.6261, 0.3817, 0.6373], ["O", 0.2586, 0.6555, 0.62], ["O", 0.1425, 0.6809, 0.7353], ["Si", 0.9279, 0.3429, 0.4544], ["Al", 0.5391, 0.6691, 0.7453], ["Al", 0.076, 0.9511, 0.7138], ["O", 0.5896, 0.9421, 0.5813], ["Al", 0.4869, 0.301, 0.3193], ["Si", 0.3225, 0.2456, 0.737], ["O", 0.3639, 0.601, 0.7828], ["O", 0.9435, 0.5601, 0.7924], ["O", 0.404, 0.3668, 0.6932], ["O", 0.5475, 0.4825, 0.5665], ["O", 0.6908, 0.6477, 0.216], ["Si", 0.552, 0.579, 0.2532], ["O", 0.4052, 0.8166, 0.3372], ["O", 0.6598, 0.3321, 0.2993], ["O", 0.4805, 0.3112, 0.3904], ["Al", 0.1904, 0.2685, 0.4771], ["O", 0.3772, 0.1964, 0.4981], ["Al", 0.6213, 0.1315, 0.4494], ["O", 0.3614, 0.5846, 0.3626], ["O", 0.5037, 0.1245, 0.5765], ["O", 0.313, 0.2509, 0.2998], ["O", 0.3263, 0.2133, 0.6003], ["Al", 0.3674, 0.8787, 0.8329], ["Al", 0.2367, 0.6461, 0.3524], ["Al", 0.7225, 0.5294, 0.5859], ["O", 0.7889, 0.0951, 0.7216], ["O", 0.8588, 0.4745, 0.6024], ["O", 0.1153, 0.507, 0.3138], ["Al", 0.7005, 0.204, 0.2813], ["O", 0.6541, 0.078, 0.3367], ["O", 0.4411, 0.0477, 0.8551], ["O", 0.7337, 0.2036, 0.6268], ["O", 0.2158, 0.6516, 0.4254], ["Al", 0.5904, 0.995, 0.7346], ["O", 0.9371, 0.8493, 0.5533], ["Si", 0.8655, 0.839, 0.6144], ["O", 0.1032, 0.7222, 0.3598], ["O", 0.1174, 0.3159, 0.2471], ["O", 0.3549, 0.7987, 0.5274], ["O", 0.4381, 0.6738, 0.6908], ["O", 0.1853, 0.772, 0.8344], ["O", 0.761, 0.6775, 0.6245], ["O", 0.8464, 0.0734, 0.8236], ["O", 0.0499, 0.2451, 0.3487], ["Si", 0.5282, 0.8617, 0.5253], ["Al", 0.827, 0.4757, 0.846], ["O", 0.4149, 0.8702, 0.7653], ["Al", 0.22, 0.5245, 0.4682], ["O", 0.6322, 0.7979, 0.376], ["Al", 0.5354, 0.1937, 0.8162], ["Al", 0.8383, 0.1432, 0.3586], ["O", 0.9915, 0.3476, 0.7716], ["O", 0.4697, 0.5039, 0.8647], ["Al", 0.1749, 0.4063, 0.7748], ["Al", 0.7534, 0.5211, 0.317], ["Si", 0.629, 0.4182, 0.4268], ["Al", 0.3735, 0.5831, 0.8526], ["O", 0.0592, 0.2187, 0.6472], ["O", 0.5954, 0.9806, 0.4796], ["Si", 0.7612, 0.3566, 0.646], ["O", 0.5319, 0.7051, 0.2789], ["O", 0.4122, 0.0929, 0.3082], ["Al", 0.0044, 0.4879, 0.7323], ["O", 0.8944, 0.6322, 0.2786], ["Al", 0.8883, 0.7444, 0.4919], ["Al", 0.3689, 0.1622, 0.4309], ["O", 0.2412, 0.9711, 0.5547], ["Si", 0.7933, 0.8366, 0.3898], ["O", 0.8568, 0.7717, 0.3492], ["O", 0.1379, 0.5465, 0.5251], ["O", 0.9587, 0.488, 0.425], ["Al", 0.5395, 0.4464, 0.8151], ["O", 0.4406, 0.2671, 0.7833], ["O", 0.8844, 0.0119, 0.3784], ["Si", 0.2254, 0.6878, 0.5629], ["O", 0.4208, 0.7627, 0.8707], ["O", 0.7516, 0.503, 0.3851], ["Si", 0.0646, 0.6573, 0.4199], ["O", 0.8462, 0.4086, 0.6998], ["O", 0.8234, 0.5796, 0.5236], ["Si", 0.0751, 0.7247, 0.7869], ["O", 0.2312, 0.1336, 0.2179], ["O", 0.4489, 0.056, 0.4127], ["O", 0.1534, 0.8703, 0.2634], ["Al", 0.0091, 0.7866, 0.3151], ["O", 0.6415, 0.851, 0.7566], ["Al", 0.3163, 0.6998, 0.7345], ["O", 0.1789, 0.4938, 0.7101], ["O", 0.035, 0.7495, 0.4602], ["Al", 0.8184, 0.9759, 0.7678], ["Al", 0.5055, 0.5498, 0.5096], ["O", 0.8635, 0.6161, 0.8861], ["Al", 0.0786, 0.1064, 0.3683], ["O", 0.5425, 0.7237, 0.5172], ["Al", 0.2452, 0.0578, 0.2818], ["O", 0.4151, 0.4644, 0.2216], ["O", 0.2174, 0.2789, 0.77], ["O", 0.5779, 0.4984, 0.3037], ["O", 0.8805, 0.3468, 0.5131], ["O", 0.1073, 0.991, 0.3302], ["Al", 0.0903, 0.8597, 0.5831], ["O", 0.3137, 0.4323, 0.6095], ["O", 0.8777, 0.2607, 0.2989], ["O", 0.8087, 0.205, 0.421], ["O", 0.6113, 0.5739, 0.7673], ["O", 0.6517, 0.1253, 0.2212], ["Al", 0.9451, 0.516, 0.5414], ["O", 0.642, 0.2971, 0.459], ["Si", 0.5805, 0.0621, 0.6154], ["Al", 0.2957, 0.5406, 0.6539], ["O", 0.1166, 0.1956, 0.5352], ["Al", 0.2698, 0.3086, 0.2406], ["O", 0.3275, 0.4538, 0.4839], ["O", 0.2473, 0.0872, 0.7145], ["O", 0.0831, 0.7013, 0.5693], ["O", 0.6437, 0.3738, 0.84], ["O", 0.6461, 0.1509, 0.7795], ["O", 0.0253, 0.8822, 0.6449], ["Si", 0.0536, 0.3465, 0.2988], ["O", 0.0311, 0.8318, 0.765], ["Al", 0.1776, 0.2543, 0.5976], ["O", 0.8532, 0.3262, 0.8566], ["Si", 0.494, 0.7225, 0.3393], ["O", 0.5963, 0.5214, 0.4598], ["O", 0.9481, 0.9969, 0.7232], ["O", 0.1891, 0.4607, 0.8471], ["Si", 0.3657, 0.1286, 0.5565], ["Al", 0.4555, 0.3827, 0.6266], ["O", 0.1992, 0.1619, 0.4227], ["H", 0.187, 0.0803, 0.1861], ["H", 0.157, 0.817, 0.2339], ["H", 0.7769, 0.6558, 0.2317], ["H", 0.5877, 0.1345, 0.198], ["H", 0.7855, 0.6229, 0.8997], ["H", 0.4942, 0.812, 0.8966], ["H", 0.811, 0.2724, 0.8885], ["H", 0.1135, 0.407, 0.8714]]}, "definitions": "The barrier for holes is the channel's valence edge less the insulator's, and that for electrons is the insulator's conduction edge less the channel's. By our own rule, the glass's valence edge passes over one filled level for every 20 anions, which in oxides usually puts it 0.2 to 0.7 eV under the highest, and with nitrogen can put it further. Its conduction edge passes over up to as many empty levels that are spread over fewer than ten atoms.", "run_times": ["r²SCAN and HSE06 on the channel in our DFT code, 2 runs (3 to 12 atoms): 22 to 28 s each on 16 vCPUs (AMD EPYC, Intel Xeon).", "melt, quench and vibrations of the glass with PET-MAD, 6 runs (122 atoms): 1,939 to 2,261 s each on 4 vCPUs (AMD EPYC, Intel Xeon).", "r²SCAN relaxation of the glass in our DFT code, 6 runs (122 atoms): 97 to 336 s each on 16 vCPUs (AMD EPYC, Intel Xeon).", "levels of the glass in our DFT code, once with HSE06 and twice with dielectric-dependent PBE0, 6 runs (122 atoms): 254 to 381 s each on 16 vCPUs (Intel Xeon).", "melt and quench of the film with PET-MAD, 16 runs (147 atoms): 2,359 to 2,968 s each on 4 vCPUs (AMD EPYC).", "relaxation of the sheet on the film with PET-MAD and D3, 16 runs (183 atoms): 228 to 1,044 s each on 4 vCPUs (AMD EPYC, Intel Xeon).", "r²SCAN+rVV10 relaxation of the stack in our DFT code, 16 runs (183 atoms): 60 to 140 s each on 16 vCPUs (AMD EPYC, Intel Xeon)."]}